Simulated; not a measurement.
{"formula": "Ni6Sn2B", "space_group": "Fm-3m", "property": "electric field gradients and quadrupole couplings", "method": {"name": "r²SCAN", "program": "our DFT code", "known_error": "In our tests on 74 crystals, 83 quadrupole couplings of various elements lay typically 10% from the measured ones, and within 25% four times in five, though small ones can be far off."}, "notes": ["The gradients are for atoms at rest. Vzz is the tensor's principal value of largest size. A coupling is the size of eQVzz/h, for the isotope's tabulated quadrupole moment Q (Stone, IAEA, INDC(NDS)-0833, 2021).", "Spin–orbit coupling is left out, which can move the gradients at and beside Sn. In our tests it moved some heavy elements' by next to nothing, and Bi's in Bi₂Se₃ by over half.", "The gradient at Ni is less sure than the known error says. In our repeats of gradients over 0.3 × 10²¹ V/m² that passed our other checks, our DFT code's and VASP's sizes differed by over a quarter at 17 of 48 sites of Ni and 12 of 44 of Ir, against 4% of all others."], "caution": "The crystal's structure or ground state is in some doubt; see the notes after the results.", "values": {"sites": {"Ni": {"Vzz_1e21_V_per_m2": -1.23, "asymmetry": 0.0, "Vzz_axis": "along ⟨100⟩ (towards a neighbouring B)", "isotope": "61Ni", "quadrupole_coupling_size_MHz": 4.83, "highest_NQR_line_MHz": 2.41}, "Sn": {"Vzz_1e21_V_per_m2": 0.0}, "B": {"Vzz_1e21_V_per_m2": 0.0}}}, "structure": {"cell": {"a": 7.55}, "sites": [["Ni", "24e", 0.2569, 0, 0], ["Sn", "8c", 0.25, 0.25, 0.25], ["B", "4a", 0, 0, 0]], "relaxed_in": "r²SCAN", "starting_structure": "a calculated one from the Alexandria database"}, "ground_state": {"method": "r²SCAN", "program": "our DFT code", "energy_above_hull_meV_per_atom": 50, "magnetic_order": "none"}, "notes_on_the_results": {"notes": ["Among the atoms of Ni, Vzz lies along 3 different directions.", "By Löwdin's projections, Ni's d orbitals hold 8.91 electrons, and dxy + dx²−y² − (dxz + dyz)/2 − dz² is +0.13, with z along the axis of Vzz. These counts move charge from anions to cations, so they compare only between sites with like neighbours, and to about 0.03 electron. A positive imbalance makes Vzz more positive, but uneven p orbitals, which aren't counted, often outweigh it.", "The remaining notes are on the crystal's structure and ground state.", "Learned potentials relaxed some other structures of this formula and put them higher, and DFT didn't calculate them, so one may still be lower."]}, "run_times": {"this_property": ["Our DFT code, r²SCAN single point with electric field gradients, 2 runs (9 atoms): 15 s (12×12×12 k-mesh) and 21 s (15×15×15 k-mesh) on 4 vCPUs (AMD EPYC).", "Our DFT code, r²SCAN single point (9 atoms, 9×9×9 k-mesh): 10 s on 4 vCPUs (AMD EPYC).", "Together these used 3.1 vCPU-minutes."]}}